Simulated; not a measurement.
{"formula": "La2Ni3Si6", "space_group": "Cmmm", "property": "optical response and colour of a metal", "method": {"name": "r²SCAN", "program": "dft", "known_error": "In our tests on 21 metals, its reflectance near 633 nm missed the measured one by 4 percentage points in the median, but by 19 to 28 in copper, TiN and AuAl₂, and in an earlier test by 38 in VN."}, "notes": ["The spectrum is that of independent particles, without local fields or spin–orbit coupling. The free electrons' damping isn't calculated, but taken as 0.1 eV. The transitions between bands are smeared by 0.1 eV, and their lifetimes, which would smooth peaks and dips, are left out.", "A reflectance is a flat surface's at normal incidence, and the colour is that of its mirror reflection in daylight. They and ε are means over polarisations. The film is free-standing and has that mean ε, and the sunlight is AM1.5G. The sphere is far smaller than the wavelength, and a value for a range is a mean over photon energy.", "r²SCAN misplaces the f levels of La, so the transitions from or to them are unreliable.", "The lowest plasmon is taken as the first energy at which ε₁ rises through zero with an ε₂ under 2, or under 5 if that zero is sharp. The strongest peak of energy loss can lie far higher. Over 8 eV ε₁ often grazes zero, so the plasmon can be many eV wide, and another zero could have counted. Its energy hasn't been tested against measurement."], "values": {"unscreened_plasma_energy_of_free_electrons_eV": 3.87, "least_unscreened_plasma_energy_over_polarisations_eV": 2.0, "polarisation_of_plasmon_and_onset": "along a", "lowest_plasmon_eV": 15.91, "interband_onset_eV": null, "reflectance_percent": {"450 nm": 46, "550 nm": 48, "633 nm": 47, "650 nm": 47}, "permittivity_at_633_nm": {"ε1": 4.5, "ε2": 17}, "interband_ε2": {"0.5 eV": 33, "0.75 eV": 34, "1 eV": 33, "1.25 eV": 24, "1.5 eV": 18, "2 eV": 16, "3 eV": 14, "5 eV": 13}, "colour_CIELAB": {"L*": 74, "a*": -1, "b*": 1, "C*": 1}, "sunlight_absorbed_by_an_opaque_piece_percent": 47, "daylight_through_a_10_nm_film_percent": 27, "width_of_hyperbolic_range_eV": 0.0, "absorption_of_a_small_sphere_in_water_um2_per_um3": {"400 to 700 nm": 14, "700 to 1350 nm": 6.1}, "mean_interband_ε2_from_800_to_2500_nm": 29}, "structure": {"cell": {"a": 4.058, "b": 21.705, "c": 4.129}, "sites": [["La", "4i", 0, 0.1661, 0], ["Ni", "2a", 0, 0, 0], ["Ni", "4j", 0, 0.39, 0.5], ["Si", "4i", 0, 0.4427, 0], ["Si", "4j", 0, 0.0572, 0.5], ["Si", "4j", 0, 0.2815, 0.5]], "relaxed_in": "r²SCAN", "starting_structure": "a guess, made by putting other elements into another crystal's structure, and relaxing or resizing it with learned potentials"}, "ground_state": {"method": "r²SCAN", "program": "dft", "energy_above_hull_meV_per_atom": 0, "magnetic_order": "none"}, "notes_on_the_results": {"notes": ["The free electrons' plasma energy is 3.87 eV (4.6 along a, 2.0 along b and 4.5 along c). The plasmon is given for light polarised along a, where the crystal conducts best. That polarisation's ε₁ first rises through zero at 1.62 eV, but with an ε₂ of 17 that is too damped to count as a plasmon. The lowest zero that is sharp, or has little loss, is the plasmon at 15.91 eV.", "For light polarised along a, the ε₂ of the transitions between bands is already over 1 at 0.3 eV, the lowest energy that is looked at, so no onset is given. A clear window, in which it stays under 1 just above the plasmon, is looked for only where the plasmon lies under 5 eV.", "At 633 nm, depending on the polarisation, it reflects 48% along a, 45% along b and 48% along c, a contrast of 2 points by the unrounded values.", "The absorption of a small sphere of it in water has no strong, clear peak between 0.5 and 5 eV, but rises to 41 μm² per μm³ by 5 eV. The sphere's plasmon needs ε₁ near −3.5 and a small ε₂.", "From 0.3 eV, the lowest energy that is looked at, to 1.79 eV, ε₁ is negative for one polarisation and positive for another, and that is the widest of several such stretches. But to count as hyperbolic it has to be larger in size than ε₂ in both, and no such range is 0.05 eV wide. Within that stretch it comes nearest at 0.59 eV, where ε is −33 + 44i along a, 24 + 33i along b and −30 + 41i along c."]}, "run_times": {"this_property": ["r²SCAN single point with independent-particle optics (11 atoms, 432 k-points, 94 empty bands, k·p interpolation between the k-points): 24 min on 4 vCPUs (AMD EPYC)."]}}